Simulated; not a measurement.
{"formula": "Na5Li3Cl8", "space_group": "R-3m", "property": "band gap", "method": {"name": "HSE06, without phonons or spin–orbit coupling, but for the values that name the coupling", "program": "dft"}, "structure": {"cell": {"a": 7.674, "c": 18.889}, "sites": [["Na", "3a", 0, 0, 0], ["Na", "3b", 0, 0, 0.5], ["Na", "9d", 0.5, 0, 0.5], ["Li", "9e", 0.5, 0, 0], ["Cl", "6c", 0, 0, 0.2562], ["Cl", "18h", 0.1621, 0.8379, 0.5879]], "relaxed_in": "r²SCAN", "starting_structure": "a calculated one from the Alexandria database"}, "values": {"band_gap_eV": 6.85, "gap_type": "direct", "valence_top_at": "Γ", "conduction_bottom_at": "Γ", "least_direct_gap_eV": 6.85, "band_gap_with_spin_orbit_eV": 6.8}, "ground_state": {"method": "r²SCAN", "program": "dft", "energy_above_hull_meV_per_atom": 17, "band_gap_eV": 6.29, "magnetic_order": "none"}, "notes_on_the_results": {"notes": ["The gap with spin–orbit coupling is HSE06's, less the 0.05 eV that the coupling takes from the gap in r²SCAN on this structure."], "on_the_method": {"known_error": "In our tests on 19 halides to which it gave over 6 eV, HSE06 was 2 eV narrower than the measured gap on average."}}, "run_times": {"this_property": ["HSE06 single point with band energies (16 atoms, 16 k-points, bands at 2 k-points): 11 s on 16 vCPUs (Intel Xeon).", "r²SCAN+SOC single point with band energies (16 atoms, 3×3×3 k-mesh, with a search for the band edges over many further k-points): 7 s on 16 vCPUs (Intel Xeon).", "Together these used 4.8 vCPU-minutes.", "Of these, the runs added for a study of the band edges with spin–orbit coupling (methods run: r²SCAN+SOC) used 1.9 vCPU-minutes.", "A calculation may also rest on runs that weren't added for it."]}}